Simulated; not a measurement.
{"series": "Scattering at the faces of Mo (bcc), with a thin quenched layer of Al2O3", "what_changes": "the face", "about": "These values are gathered from the members' own records, and the series may have further members that aren't given here. A pair of members is compared in the methods that have both. The methods disagree on it if two put it in opposite orders, each by more than any stated margin, and it's otherwise too close to tell if one is within that margin. Signs are counted likewise. A percentage is null where the mean size is within the margin. Agreement between methods doesn't show that they're right.", "quantities": [{"quantity": "drift_lost", "methods_and_checks": ["Plane-wave PAW DFT in the DFT code gave the probabilities with which the face reflects each Bloch state at the Fermi level of a half-infinite crystal into each other one. Boltzmann's equation then gave what that costs a current along the face, with the crystal's own band velocities and one mean free path for all states. Nothing is fitted. Structures were relaxed in r²SCAN (with rVV10 under a sheet), in cells about 1 nm wide, but for steps and ordered layers. A learned potential first relaxed any defects and roughness, and annealed or melted any cover that was laid at random, which may have ordered. All methods share those structures. Faces and their endings were chosen by their geometry, and not by their energies. drift_lost is 0 for a face that keeps every electron's velocity along it, and 1 for a diffuse one, and it passes 1 where electrons are turned back. One minus it is the specularity that gives a thick film the same resistivity under Fuchs' boundary condition on this crystal's own Fermi surface. That isn't the one that the free-electron formula would fit, nor the share that keeps its wavevector. The added resistivity times the thickness is for one such face on a film that is much thicker than the mean free path, and doesn't depend on that path. Both are means over the current's directions in the face, unless one is named. A point defect's cross-section is the rise in drift_lost over the flat bare face's, times the area for each defect. The atoms are frozen. Left out are roughness on scales beyond the cell, any conduction by surface states or by a covering layer itself, collisions while an electron lingers at the face, and a thin film's own quantised bands. This method missed its lab check. The main method differed from 14 measured rises in resistivity of thin single-crystal films, of 6 elemental metals, by a factor of 1.8 on average (all too low), with a guessed roughness or cover and the other face diffuse. In the one magnet it was over fourfold too low. It differed from 12 measured effects of covering or roughening a face by a factor of 2.0 on average, and on differences between one metal's covers did hardly better than predicting none. Nearly all of those measurements are from one laboratory. No compound has a firm check. Earlier calculations of scattering at faces missed too. For adsorbates in eight small cells, a cutoff of 570 eV, a thicker slab and a denser self-consistent mesh each moved drift_lost by at most 1.5%, four times the summed k-points by at most 3% (but one bare face's by 7%), and a deeper and finer relaxation by at most 6%. Cells 1.5 times as wide moved it by at most 3% for four rough faces and by +13% for an oxidised one, and raised four lone adsorbates' cross-sections by 0 to 23%. A smearing of 0.2 eV can itself change a face's reflections. Quantum wave packets, in tight-binding models fitted to DFT, were run on wide unrelaxed films 4 to 10 nm thick, with a lifetime of 15 fs. Their rise over the bulk's resistivity was the following multiple of this model's for the same finite film: 1.07 to 1.4 for rough Cu(111) and Cu(100), 1.4 to 1.6 for rough Rh(111), 1.6 to 2.4 for rough Mo(100), 0.8 to 0.9 for flat Cu(111), 1.2 to 1.3 for flat Rh(111), and 1.6 to 1.9 for flat Mo(100). On flat Cu(100) they gave a rise of 2 to 4%, where this model gives under 0.5%."], "members": [{"member": "Mo(110)", "r²SCAN": 0.641, "PBEsol": 0.647, "LAK": 0.644}, {"member": "Mo(100)", "note": "In this cell the flat bare face is reconstructed, with its outermost atoms 0.25 Å rms off the crystal's period. It may differ in another cell or when warm.", "r²SCAN": 0.843, "PBEsol": 0.834, "LAK": 0.85}, {"member": "Mo(211)", "r²SCAN": 0.728, "PBEsol": 0.745, "LAK": 0.726}, {"member": "Mo(111)", "r²SCAN": 0.924, "PBEsol": 0.918, "LAK": 0.922}], "agreement": {"margin": 0.02, "all methods": {"on_each_member's_sign": {"agree": 4, "disagree": 0}, "on_each_pair's_order": {"agree": 6, "disagree": 0}}, "PBEsol against r²SCAN": {"on_each_member's_sign": {"agree": 4, "disagree": 0}, "on_each_pair's_order": {"agree": 6, "disagree": 0}, "mean_difference": 0.002, "mean_absolute_difference_as_percent_of_the_mean_size": 1.2, "mean_absolute_difference_in_changes_between_members_as_percent_of_their_mean_size": 9.3}, "LAK against r²SCAN": {"on_each_member's_sign": {"agree": 4, "disagree": 0}, "on_each_pair's_order": {"agree": 6, "disagree": 0}, "mean_difference": 0.0015, "mean_absolute_difference_as_percent_of_the_mean_size": 0.4, "mean_absolute_difference_in_changes_between_members_as_percent_of_their_mean_size": 3.3}}}, {"quantity": "one face's added resistivity times the film's thickness, in µΩ cm nm", "methods_and_checks": ["Plane-wave PAW DFT in the DFT code gave the probabilities with which the face reflects each Bloch state at the Fermi level of a half-infinite crystal into each other one. Boltzmann's equation then gave what that costs a current along the face, with the crystal's own band velocities and one mean free path for all states. Nothing is fitted. Structures were relaxed in r²SCAN (with rVV10 under a sheet), in cells about 1 nm wide, but for steps and ordered layers. A learned potential first relaxed any defects and roughness, and annealed or melted any cover that was laid at random, which may have ordered. All methods share those structures. Faces and their endings were chosen by their geometry, and not by their energies. drift_lost is 0 for a face that keeps every electron's velocity along it, and 1 for a diffuse one, and it passes 1 where electrons are turned back. One minus it is the specularity that gives a thick film the same resistivity under Fuchs' boundary condition on this crystal's own Fermi surface. That isn't the one that the free-electron formula would fit, nor the share that keeps its wavevector. The added resistivity times the thickness is for one such face on a film that is much thicker than the mean free path, and doesn't depend on that path. Both are means over the current's directions in the face, unless one is named. A point defect's cross-section is the rise in drift_lost over the flat bare face's, times the area for each defect. The atoms are frozen. Left out are roughness on scales beyond the cell, any conduction by surface states or by a covering layer itself, collisions while an electron lingers at the face, and a thin film's own quantised bands. This method missed its lab check. The main method differed from 14 measured rises in resistivity of thin single-crystal films, of 6 elemental metals, by a factor of 1.8 on average (all too low), with a guessed roughness or cover and the other face diffuse. In the one magnet it was over fourfold too low. It differed from 12 measured effects of covering or roughening a face by a factor of 2.0 on average, and on differences between one metal's covers did hardly better than predicting none. Nearly all of those measurements are from one laboratory. No compound has a firm check. Earlier calculations of scattering at faces missed too. For adsorbates in eight small cells, a cutoff of 570 eV, a thicker slab and a denser self-consistent mesh each moved drift_lost by at most 1.5%, four times the summed k-points by at most 3% (but one bare face's by 7%), and a deeper and finer relaxation by at most 6%. Cells 1.5 times as wide moved it by at most 3% for four rough faces and by +13% for an oxidised one, and raised four lone adsorbates' cross-sections by 0 to 23%. A smearing of 0.2 eV can itself change a face's reflections. Quantum wave packets, in tight-binding models fitted to DFT, were run on wide unrelaxed films 4 to 10 nm thick, with a lifetime of 15 fs. Their rise over the bulk's resistivity was the following multiple of this model's for the same finite film: 1.07 to 1.4 for rough Cu(111) and Cu(100), 1.4 to 1.6 for rough Rh(111), 1.6 to 2.4 for rough Mo(100), 0.8 to 0.9 for flat Cu(111), 1.2 to 1.3 for flat Rh(111), and 1.6 to 1.9 for flat Mo(100). On flat Cu(100) they gave a rise of 2 to 4%, where this model gives under 0.5%."], "members": [{"member": "Mo(110)", "r²SCAN": 6.75, "PBEsol": 6.63, "LAK": 7.01}, {"member": "Mo(100)", "note": "In this cell the flat bare face is reconstructed, with its outermost atoms 0.25 Å rms off the crystal's period. It may differ in another cell or when warm.", "r²SCAN": 10.79, "PBEsol": 10.22, "LAK": 11.43}, {"member": "Mo(211)", "r²SCAN": 8.35, "PBEsol": 8.3, "LAK": 8.61}, {"member": "Mo(111)", "r²SCAN": 10.67, "PBEsol": 10.33, "LAK": 10.96}], "agreement": {"margin": 0.3, "all methods": {"on_each_member's_sign": {"agree": 4, "disagree": 0}, "on_each_pair's_order": {"agree": 5, "disagree": 0, "too_close_to_tell": 1}}, "PBEsol against r²SCAN": {"on_each_member's_sign": {"agree": 4, "disagree": 0}, "on_each_pair's_order": {"agree": 5, "disagree": 0, "too_close_to_tell": 1}, "mean_difference": -0.27, "mean_absolute_difference_as_percent_of_the_mean_size": 3.0, "mean_absolute_difference_in_changes_between_members_as_percent_of_their_mean_size": 12.3}, "LAK against r²SCAN": {"on_each_member's_sign": {"agree": 4, "disagree": 0}, "on_each_pair's_order": {"agree": 5, "disagree": 0, "too_close_to_tell": 1}, "mean_difference": 0.363, "mean_absolute_difference_as_percent_of_the_mean_size": 4.0, "mean_absolute_difference_in_changes_between_members_as_percent_of_their_mean_size": 8.1}}}]}